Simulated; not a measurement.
{"formula": "Hf3Ir2CuAl3", "space_group": "P-62m", "property": "electric field gradients and quadrupole couplings", "method": {"name": "r²SCAN", "program": "dft", "known_error": "These runs use's own PAW data, which differ from the ground state's."}, "notes": ["The gradients are for atoms at rest. Vzz is the tensor's principal value of largest size. A coupling is the size of eQVzz/h, for the isotope's tabulated quadrupole moment Q (Stone, IAEA, INDC(NDS)-0833, 2021).", "Spin–orbit coupling is left out, which can move the gradients at and beside Hf and Ir. In our tests it moved some heavy elements' by next to nothing, and Bi's in Bi₂Se₃ by over half."], "caution": "Some of these results are doubtful; see the notes after them.", "values": {"sites": {"Hf": {"Vzz_1e21_V_per_m2": 21.3, "asymmetry": 0.18, "isotope": "177Hf", "quadrupole_coupling_size_MHz": 1734, "highest_NQR_line_MHz": 370}, "Ir": {"Vzz_1e21_V_per_m2": 41.4, "asymmetry": 0.0, "Vzz_axis": "along c", "isotope": "191Ir", "quadrupole_coupling_size_MHz": 816, "highest_NQR_line_MHz": 408}, "Cu": {"Vzz_1e21_V_per_m2": 3.93, "asymmetry": 0.0, "isotope": "63Cu", "quadrupole_coupling_size_MHz": 20.9, "highest_NQR_line_MHz": 10.5}, "Al": {"Vzz_1e21_V_per_m2": 1.68, "asymmetry": 0.92, "isotope": "27Al", "quadrupole_coupling_size_MHz": 5.96, "highest_NQR_line_MHz": 1.6}}}, "structure": {"cell": {"a": 7.184, "c": 3.362}, "sites": [["Hf", "3f", 0.4001, 0, 0], ["Ir", "2d", "1/3", "2/3", 0.5], ["Cu", "1a", 0, 0, 0], ["Al", "3g", 0.7428, 0, 0.5]], "relaxed_in": "r²SCAN", "starting_structure": "a calculated one from the Open Quantum Materials Database"}, "ground_state": {"method": "r²SCAN", "program": "dft", "energy_above_hull_meV_per_atom": 11, "magnetic_order": "none"}, "notes_on_the_results": {"notes": ["By Löwdin's projections in the DFT code, Ir's d orbitals hold 8.01 electrons, and dxy + dx²−y² − (dxz + dyz)/2 − dz² is +0.04, with z along the axis of Vzz. These counts move charge from anions to cations, so they compare only between sites with like neighbours, and to about 0.03 electron. A positive imbalance makes Vzz more positive, but uneven p orbitals, which aren't counted, often outweigh it.", "The gradient at Ir is less sure than the known error says.", "At Hf, Cu and Al, a coarser mesh of k-points may change the gradient by up to a quarter, or by 0.04 × 10²¹ V/m² where it is small.", "Where the asymmetry is near 1, Vzz's sign and axis say little."]}, "run_times": {"this_property": ["r²SCAN single point with electric field gradients (9 atoms, 3,456 k-points): 84 s on 4 vCPUs (Intel Xeon).", "r²SCAN single point with electric field gradients on a coarser k-mesh as a check (9 atoms, 1,539 k-points): 95 s on 4 vCPUs (Intel Xeon).", "r²SCAN single point (9 atoms, 735 k-points): 31 s on 4 vCPUs (AMD EPYC).", "Together these used 14 vCPU-minutes."]}}